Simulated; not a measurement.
{"formula": "Zr6Fe7", "space_group": "R-3m", "property": "Bader charges", "method": {"name": "r²SCAN, with Bader's analysis of the density", "program": "our DFT code", "known_error": "In our tests on over 100 crystals, our DFT code's and VASP's mean charges of an element differed by 0.01 e in the median, and by about 0.3 e at most, in perchlorates, where our DFT code's match a calculation with all the electrons."}, "notes": ["Sites are numbered by element in the order of the structure's list, and are given only where an element's atoms differ by 0.05 e or more.", "A Bader charge is not an oxidation state: in a salt it's usually smaller, and in an alloy it also counts how the atoms share the space.", "Our own script averages the atoms' charges, and gives any maximum of the density on a bond between two like atoms of a non-metal or metalloid to those atoms.", "Electrons between the atoms, as in an electride, count as an atom's unless the density has a maximum there.", "The remaining notes are on the crystal's structure and ground state.", "r²SCAN puts the magnetic metals Cr, Fe and Co too low in energy beside many of their compounds, so one that has been made can seem unstable, most of all where that element is among its competing phases.", "r²SCAN can give a metal moments that are too large, or that the real one lacks, and can choose the wrong order."], "values": {"mean_charges_e": {"Zr": 0.86, "Fe": -0.74}, "charges_of_unlike_sites_e": {"Zr1": 0.56, "Zr2": 1.27, "Zr3": 0.75, "Fe1": -0.65, "Fe2": -0.75}, "mean_basin_volumes_Å3": {"Zr": 16.7, "Fe": 16.1}}, "structure": {"cell": {"a": 5.063, "c": 28.819}, "sites": [["Zr", "6c", 0, 0, 0.1687], ["Zr", "6c", 0, 0, 0.349], ["Zr", "6c", 0, 0, 0.4512], ["Fe", "3a", 0, 0, 0], ["Fe", "18h", 0.1657, 0.8343, 0.9279]], "relaxed_in": "r²SCAN", "starting_structure": "a calculated one from the Alexandria database"}, "ground_state": {"method": "r²SCAN", "program": "our DFT code", "energy_above_hull_meV_per_atom": 63, "magnetic_order": "antiferromagnetic"}, "run_times": {"this_property": ["Our DFT code, r²SCAN single point with Bader charges (26 atoms, 200 k-points, spin-polarised): 29 s on 16 vCPUs (AMD EPYC)."]}}